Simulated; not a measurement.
{"title": "On HfF₄(100) with one added HfF₄ unit, one Hf atom takes 1 I in exchange for the surface's halide", "sort": "ligand exchange", "process": "A model of a step in thermal atomic layer etching. Materials and reagents are varied systematically, so this pair needn't be a known or workable etch.", "surface": "HfF₄(100) with one added HfF₄ unit. The reacting atom is the added Hf. As prepared it has 6 F as neighbours, of which 2 F are terminal. But the starting surface here is a rebuilt form that a search found, 0.09 eV below the prepared one in r²SCAN+rVV10, in which the Hf atom has 6 F as neighbours.", "notation": "Each energy is that of its equation's right side less the left, so it's negative where energy is released. What isn't in square brackets is a gas.", "series": [{"series": "On fluorides and fluorinated surfaces, a metal atom takes 1 I in exchange for the surface's halide", "what_changes": "the surface", "here": "HfF₄(100) with one added HfF₄ unit"}, {"series": "On surfaces of HfF₄, a metal atom takes 1 I in exchange for the surface's halide", "what_changes": "the face or the site", "here": "HfF₄(100) with one added HfF₄ unit"}, {"series": "On HfF₄(100) with one added HfF₄ unit, one Hf atom takes 1 of an anionic ligand in exchange for the surface's halide", "what_changes": "the ligand", "here": "I"}, {"series": "On HfF₄(100) with one added HfF₄ unit, one Hf atom takes one I after another", "what_changes": "their number", "here": 1}], "method": {"slab": "The slab was cut from the crystal, at r²SCAN+rVV10's lattice, as a stoichiometric and nonpolar one whose ending the learned potential PET-MAD chose. Both its sides were relaxed in r²SCAN+rVV10 before its lowest atoms were held. One formula unit was then put on top, in the lowest place that the potential found, as a model of a rough surface. A search with that potential then led to a lower form of its top, which DFT confirmed and relaxed. For this record DFT relaxed all but the 54 held atoms of the slab's 165 (Hf₃₃F₁₃₂), in a periodic cell of 12.51 by 12.51 Å at 104° (1.52 nm²) that is 35 Å high.", "dft": "Plane-wave PAW DFT in our DFT code, with a cutoff of 570 eV (around which the plane waves fade out), the Γ point alone, Gaussian smearing of 0.02 eV and a dipole correction. Each gas is one molecule in a box, at the same cutoff. Structures were converged on r²SCAN+rVV10's own forces, to 0.03 eV/Å unless a doubt says otherwise, by our optimiser, in which a learned potential only chooses the next point. Each energy is then a single point with a search for lower electronic states, magnetic ones included. The values in HSE06-D3(BJ), rev-vdW-DF2, RPBE and ωB97M-V are such single points on r²SCAN+rVV10's structures, and not those methods' own minima or saddles. RPBE has no dispersion term, so can put a state that dispersion binds, as it does a large adsorbed molecule, far too high.", "search": "Each changed surface was searched with the potential PET-MAD-S 1.6, learned from r²SCAN without spin, with D3(BJ) added, in 144 to 480 relaxations from random starts, short hot dynamics, ligands placed anew and hops of anions. Only forms in which every ligand is whole and bonded to the reacting atom, and no other metal atom has moved by over 1.6 Å, were counted. Those counts include a deeper search, from new starts and with more moves of anions, for the surface without its Hf atom and 4 F. The vacancy was also searched without the limit on moves, which gained 0.1 eV at most. More starts were then made from these states' forms and their relatives' (with other ligands, or more or fewer, on this slab or a like one), and most were first relaxed and ranked with a second learned potential. Such a start led DFT to the given form of [the starting surface] and [the surface with 1 I on its Hf atom and 1 F fewer]. This record's counts and times leave out that ranking, and the starts that weren't kept. Molecules' shapes and spins were searched with the learned potential OrbMol-v2. DFT relaxed the lowest one or few of each, and its own lowest is given. A lower form may exist.", "crystal": "The bulk crystal is HfF₄ in the space group C2/c, relaxed in r²SCAN+rVV10, with a 3×3×4 mesh of k-points."}, "known_errors": ["This sort missed our check against the temperatures at which chlorosilanes and TiCl₄ begin to etch fluoride powders, which tests only an order. Over 17 cases, the energy of an atom's whole removal from one flat face in r²SCAN+rVV10 put 28 of 38 like pairs (74%) in the measured order, where the mark was 75% and chance gives 50%. Those cases rest on seven slabs, and no other ligand or sort of surface was tested.", "A search with twice the effort and another seed led DFT to a form of one of the changed surfaces over 0.1 eV lower in 11 of 46 repeated cases (by up to 1.33 eV). Those repeats were made without any deeper search. On halides, slabs with 1.5 to 2.1 times the atoms changed 12 cases' energies by 0.076 eV on average (2.1% of their mean size), and by at most 0.22. VASP, on the same structures and where it found the same total moments, changed 26 cases' energies by 0.035 eV on average (1.3% of their mean size), and by at most 0.18. A finer k-mesh changed 24 cases' energies by 0.007 eV on average (0.2% of their mean size), and by at most 0.08.", "With two or more ligands on the atom, one search alone can miss a far lower form. ", "Molecules and crystals passed our check of the changes between like cases, against measured or tabulated enthalpies, which include the vibrations that these energies lack. r²SCAN+rVV10's mean errors, with their shares of the enthalpies' mean size, were 0.17 eV (5%) for 19 sublimations of halides, 0.10 eV (9%) for 13 gaseous dimers and adducts, 0.31 eV (33%) for 9 gas reactions that each exchange two to four F for Cl (half of it from InF₃ alone) and 0.33 eV (35%) for 4 reactions that form gaseous acetylacetonates. In the first two groups its values mostly lie above the enthalpies. On r²SCAN+rVV10's structures the four shares were 4, 8, 50 and 52% in HSE06-D3(BJ); 11, 10, 39 and 46% in rev-vdW-DF2; 43, 42, 41 and 53% in RPBE; 4, 5, 35 and 24% in ωB97M-V.", "Energies are electronic ones, extrapolated to no smearing, with no zero-point, thermal or entropy terms and no spin–orbit coupling. They hold for this slab and coverage, and the slab's size wasn't varied for this case.", "These are differences between minima. No barrier was calculated, nor any decomposition of the ligands, and each gas is the one written molecule, though some would condense or form larger ones."], "values": [{"quantity": "energy to take up the last ligand from its acid", "definition": "[the starting surface] + HI → [the surface with 1 I on its Hf atom and 1 F fewer] + HF", "eV": {"r²SCAN+rVV10": 0.33, "HSE06-D3(BJ)": 0.06, "rev-vdW-DF2": 0.26, "RPBE": 0.28, "ωB97M-V": 0.3}, "agreement": "The 4 methods with dispersion agree on the sign, and span 0.27 eV, or 82% of r²SCAN+rVV10's value. RPBE, without dispersion, has the same sign as r²SCAN+rVV10."}, {"quantity": "energy for the atom to leave with its ligands", "definition": "[the surface with 1 I on its Hf atom and 1 F fewer] → [the surface without its Hf atom and 4 F] + HfF₃I", "eV": {"r²SCAN+rVV10": 2.19, "HSE06-D3(BJ)": 1.77, "rev-vdW-DF2": 1.37, "RPBE": -0.71, "ωB97M-V": 2.28}, "agreement": "The 4 methods with dispersion agree on the sign, and span 0.91 eV, or 42% of r²SCAN+rVV10's value. RPBE, without dispersion, has the opposite sign to r²SCAN+rVV10."}, {"quantity": "energy for the atom to leave as its plain halide", "definition": "[the starting surface] → [the surface without its Hf atom and 4 F] + HfF₄", "eV": {"r²SCAN+rVV10": 2.21, "HSE06-D3(BJ)": 1.61, "rev-vdW-DF2": 1.27, "RPBE": -0.78, "ωB97M-V": 2.27}, "agreement": "The 4 methods with dispersion agree on the sign, and span 1.00 eV, or 45% of r²SCAN+rVV10's value. RPBE, without dispersion, has the opposite sign to r²SCAN+rVV10."}, {"quantity": "energy of the whole removal from this site", "definition": "[the starting surface] + HI → [the surface without its Hf atom and 4 F] + HfF₃I + HF", "eV": {"r²SCAN+rVV10": 2.52, "HSE06-D3(BJ)": 1.83, "rev-vdW-DF2": 1.63, "RPBE": -0.44, "ωB97M-V": 2.59}, "agreement": "The 4 methods with dispersion agree on the sign, and span 0.96 eV, or 38% of r²SCAN+rVV10's value. RPBE, without dispersion, has the opposite sign to r²SCAN+rVV10."}, {"quantity": "energy of the whole removal from the bulk crystal", "definition": "[one Hf atom's share of the bulk crystal] + HI → HfF₃I + HF", "eV": {"r²SCAN+rVV10": 3.04, "HSE06-D3(BJ)": 2.6, "rev-vdW-DF2": 2.34, "RPBE": 0.83, "ωB97M-V": 3.09}, "agreement": "The 4 methods with dispersion agree on the sign, and span 0.75 eV, or 25% of r²SCAN+rVV10's value. RPBE, without dispersion, has the same sign as r²SCAN+rVV10."}, {"quantity": "energy to take up the last ligand from another reagent", "definition": "[the starting surface] + SiI₄ → [the surface with 1 I on its Hf atom and 1 F fewer] + SiFI₃", "eV": {"r²SCAN+rVV10": -0.24, "HSE06-D3(BJ)": -0.31, "rev-vdW-DF2": -0.24, "RPBE": -0.21, "ωB97M-V": -0.27}, "agreement": "The 4 methods with dispersion agree on the sign, and span 0.07 eV, or 29% of r²SCAN+rVV10's value. RPBE, without dispersion, has the same sign as r²SCAN+rVV10."}, {"quantity": "energy of the whole removal from this site by that reagent", "definition": "[the starting surface] + SiI₄ → [the surface without its Hf atom and 4 F] + HfF₃I + SiFI₃", "eV": {"r²SCAN+rVV10": 1.95, "HSE06-D3(BJ)": 1.46, "rev-vdW-DF2": 1.13, "RPBE": -0.92, "ωB97M-V": 2.01}, "agreement": "The 4 methods with dispersion agree on the sign, and span 0.88 eV, or 45% of r²SCAN+rVV10's value. RPBE, without dispersion, has the opposite sign to r²SCAN+rVV10."}], "notes": ["HSE06-D3(BJ), rev-vdW-DF2 and above all RPBE put the prepared surface below the rebuilt one, which shifts their values wherever only one side is rebuilt.", "With 1 I, 1 of the surface's own F has gone to a new site, and that state's energy includes this, on which the methods can differ much."], "states": {"about": "All of these are r²SCAN+rVV10's, unless a key names another method. An atom's number is its place in the cell, and a bonded neighbour is any atom within about 1.3 times the sum of the covalent radii. A slab's gap and edges are those of the whole thin slab at its k-points, surface states and underside included, so they aren't the material's own. Where a molecule has no bound empty level, its LUMO is a state of its box. The dipole is the whole cell's, and is positive where its positive end is on top. Numbers differ from state to state. Positions are those of the reacting atom, its ligands and their bonded neighbours, or of the atoms around a vacancy, with the vacuum along +z.", "each": [{"state": "the starting surface", "formula": "Hf₃₃F₁₃₂", "other_starts_relaxed_by_dft_lie_higher_by_eV": [0.09], "bonded_neighbours_Å": {"Hf161": "F165 1.88, F150 1.98, F163 2.03, F162 2.05, F144 2.06, F164 2.07"}, "bonds_that_tie_it_to_the_surface_Å": {"Hf161": [1.98, 2.03, 2.05, 2.06, 2.07]}, "bader_charges_e": {"Hf161": 2.91}, "gap_eV": {"r²SCAN+rVV10": 5.83, "HSE06-D3(BJ)": 7.43}, "band_edges_from_the_vacuum_eV": {"r²SCAN+rVV10": {"highest_filled": -10.15, "lowest_empty": -4.32}, "HSE06-D3(BJ)": {"highest_filled": -11.32, "lowest_empty": -3.89}}, "dipole_e_Å": 0.37, "positions_Å": "F144 2.66 -0.51 17.29; F150 2.11 -2.61 18.68; Hf161 2.89 -0.89 19.29; F162 3.44 1.08 19.09; F163 0.98 -0.21 19.30; F164 4.79 -1.47 18.71; F165 3.14 -1.11 21.14"}, {"state": "the surface with 1 I on its Hf atom and 1 F fewer", "formula": "Hf₃₃IF₁₃₁", "other_starts_relaxed_by_dft_lie_higher_by_eV": [0.16, 0.19, 0.38, 0.41], "bonded_neighbours_Å": {"Hf161": "F162 1.87, F164 1.97, F163 2.03, F150 2.05, F144 2.09, I165 2.95"}, "bonds_that_tie_it_to_the_surface_Å": {"Hf161": [1.97, 2.03, 2.05, 2.09]}, "ligands'_bonds_to_metal_atoms_Å": ["I: I165–Hf32 3.04, I165–Hf161 2.95"], "rise_from_its_starting_place_Å": 0.22, "bader_charges_e": {"Hf161": 2.8, "I165": -0.5}, "gap_eV": {"r²SCAN+rVV10": 3.59, "HSE06-D3(BJ)": 4.49}, "band_edges_from_the_vacuum_eV": {"r²SCAN+rVV10": {"highest_filled": -7.95, "lowest_empty": -4.37}, "HSE06-D3(BJ)": {"highest_filled": -8.43, "lowest_empty": -3.94}}, "dipole_e_Å": 0.33, "positions_Å": "Hf32 2.20 -3.99 16.95; F144 3.28 0.84 18.86; F150 2.09 -1.97 17.80; Hf161 2.77 -1.07 19.51; F162 2.96 -0.84 21.36; F163 0.94 -0.21 19.30; F164 4.57 -1.32 18.77; I165 2.44 -3.96 19.98"}, {"state": "HI", "formula": "HI", "bonded_neighbours_Å": {"H1": "I2 1.61"}, "bader_charges_e": {"H1": -0.06, "I2": 0.06}}, {"state": "HF", "formula": "HF", "bonded_neighbours_Å": {"H1": "F2 0.92"}, "bader_charges_e": {"H1": 0.72, "F2": -0.72}}, {"state": "the surface without its Hf atom and 4 F", "formula": "Hf₃₂F₁₂₈", "other_starts_relaxed_by_dft_lie_higher_by_eV": [0.29], "bonded_neighbours_Å": {"F144": "Hf24 1.88", "F149": "Hf32 1.87", "F160": "Hf29 1.87", "Hf24": "F144 1.88, F145 1.91, F123 2.11, F118 2.12, F132 2.16, F117 2.19, F133 2.23", "Hf25": "F143 1.87, F133 2.01, F119 2.02, F110 2.02, F124 2.04, F116 2.11", "Hf32": "F149 1.87, F111 2.06, F138 2.06, F135 2.07, F115 2.09, F140 2.13, F137 2.18", "Hf27": "8 F at 2.06 to 2.13"}, "gap_eV": {"r²SCAN+rVV10": 6.04, "HSE06-D3(BJ)": 7.61}, "dipole_e_Å": 0.0, "positions_Å": "Hf24 2.93 2.69 17.87; Hf25 -0.49 0.46 17.83; Hf27 2.47 -0.37 15.09; Hf32 2.19 -4.04 16.97; F144 3.65 1.93 19.43; F149 2.15 -3.84 18.83; F160 5.85 -2.02 18.85"}, {"state": "HfF₃I", "formula": "HfIF₃", "bonded_neighbours_Å": {"Hf1": "F4 1.88, F3 1.88, F2 1.88, I5 2.69"}, "bader_charges_e": {"Hf1": 2.61, "F2": -0.68, "F3": -0.68, "F4": -0.68, "I5": -0.56}, "homo_lumo_gap_eV": {"r²SCAN+rVV10": 5.5, "HSE06-D3(BJ)": 6.26}, "positions_Å": "Hf1 8.30 8.23 7.93; F2 8.43 9.49 6.55; F3 8.21 6.52 7.17; F4 9.86 8.33 8.98; I5 6.12 8.70 9.44"}, {"state": "HfF₄", "formula": "HfF₄", "bonded_neighbours_Å": {"Hf1": "F5 1.89, F2 1.89, F4 1.89, F3 1.89"}, "bader_charges_e": {"Hf1": 2.78, "F5": -0.69}}, {"state": "SiI₄", "formula": "SiI₄", "bonded_neighbours_Å": {"Si1": "I5 2.44, I3 2.44, I2 2.44, I4 2.44"}, "bader_charges_e": {"Si1": 2.04, "I5": -0.51}}, {"state": "SiFI₃", "formula": "SiI₃F", "bonded_neighbours_Å": {"Si1": "F2 1.58, I5 2.42, I3 2.42, I4 2.42"}, "bader_charges_e": {"Si1": 2.5, "F2": -0.87, "I5": -0.54}}]}, "run_times": ["r²SCAN+rVV10 relaxation in our DFT code, with the learned potential PET-MAD choosing the steps, 11 runs (160 to 165 atoms): 95 to 200 s each on 16 vCPUs (AMD EPYC, AMD EPYC 9755, Intel Xeon).", "r²SCAN+rVV10 single point in our DFT code, with a search for lower electronic states, 11 runs (160 to 165 atoms): 277 to 480 s each on 16 vCPUs (AMD EPYC, AMD EPYC 9755, Intel Xeon, Intel Xeon Platinum 8488C).", "search for low forms with the learned potential PET-MAD and D3(BJ), 5 runs (160 to 165 atoms): 2,423 to 6,063 s each on 16 vCPUs (AMD EPYC).", "search for low forms with the learned potential PET-MAD and D3(BJ) (165 atoms): 3,298 s on 32 vCPUs (AMD EPYC).", "rev-vdW-DF2 single point in our DFT code, with a search for lower electronic states, 4 runs (160 to 165 atoms): 113 to 233 s each on 16 vCPUs (AMD EPYC, AMD EPYC 9755, Intel Xeon).", "RPBE single point in our DFT code, with a search for lower electronic states, 4 runs (160 to 165 atoms): 76 to 244 s each on 16 vCPUs (AMD EPYC, AMD EPYC 9755).", "HSE06-D3(BJ) single point in our DFT code, with a search for lower electronic states, 2 runs (165 atoms): 26 to 43 s each on one H100.", "ωB97M-V single point in our DFT code, with a search for lower electronic states, 2 runs (165 atoms): 86 s each on one H100.", "search for a molecule's low forms with the learned potential OrbMol-v2, 6 runs (2 to 5 atoms): 9 to 22 s each on 8 vCPUs (AMD EPYC, Intel Xeon).", "r²SCAN+rVV10 relaxation of a molecule in our DFT code, with the learned potential OrbMol-v2 choosing the steps, 6 runs (2 to 5 atoms): 12 to 32 s each on 16 vCPUs (AMD EPYC).", "r²SCAN+rVV10 single point of a molecule in our DFT code, with a search for lower electronic states, 6 runs (2 to 5 atoms): 32 to 70 s each on 8 vCPUs (AMD EPYC).", "rev-vdW-DF2 single point of a molecule in our DFT code, with a search for lower electronic states, 6 runs (2 to 5 atoms): 18 to 51 s each on 8 vCPUs (AMD EPYC).", "RPBE single point of a molecule in our DFT code, with a search for lower electronic states, 6 runs (2 to 5 atoms): 9 to 20 s each on 8 vCPUs (AMD EPYC).", "HSE06-D3(BJ) single point of a molecule in our DFT code, with a search for lower electronic states, 2 runs (2 atoms): 19 to 23 s each on 8 vCPUs (AMD EPYC).", "ωB97M-V single point of a molecule in our DFT code, with a search for lower electronic states, 2 runs (2 atoms): 66 to 90 s each on 8 vCPUs (AMD EPYC).", "HSE06-D3(BJ) single point in our DFT code, with a search for lower electronic states, 2 runs (160 atoms): 26 to 27 s each on one H200.", "ωB97M-V single point in our DFT code, with a search for lower electronic states, 2 runs (160 atoms): 71 to 72 s each on one H200.", "HSE06-D3(BJ) single point of a molecule in our DFT code, with a search for lower electronic states, 4 runs (5 atoms): 11 to 17 s each on one H200.", "ωB97M-V single point of a molecule in our DFT code, with a search for lower electronic states, 3 runs (5 atoms): 18 to 20 s each on one H200.", "ωB97M-V single point of a molecule in our DFT code, with a search for lower electronic states (5 atoms): 17 s on one H100.", "r²SCAN+rVV10 single point of the bulk crystal in our DFT code, with a search for lower electronic states (30 atoms): 32 s on 16 vCPUs (AMD EPYC).", "rev-vdW-DF2 single point of the bulk crystal in our DFT code, with a search for lower electronic states (30 atoms): 13 s on 16 vCPUs (AMD EPYC).", "RPBE single point of the bulk crystal in our DFT code, with a search for lower electronic states (30 atoms): 12 s on 16 vCPUs (AMD EPYC).", "HSE06-D3(BJ) single point of the bulk crystal in our DFT code, with a search for lower electronic states (30 atoms): 26 s on one H200.", "ωB97M-V single point of the bulk crystal in our DFT code, with a search for lower electronic states (30 atoms): 43 s on one H200."]}